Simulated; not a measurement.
{"formula": "GdFe2B2", "space_group": "I4/mmm", "property": "plasma frequency and Fermi velocity", "method": {"name": "r²SCAN", "program": "The DFT code and BoltzTraP2 26.3.1", "known_error": "In our tests on 28 metals, its plasma frequencies missed the measured ones by 13% in the median and were mostly too high, most of all in the magnets Fe and FeSn, at 1.7 and 2.6 times the measured."}, "notes": ["BoltzTraP2 interpolated the bands from 338 irreducible k-points. The sums over the Fermi surface are at 300 K, without spin–orbit coupling. The plasma frequency is Drude's, unscreened. All electrons are taken to have one mean free path λ, which isn't calculated. Correlations that make electrons heavier are left out.", "These are the figures of the magnetic order that is given, and can change much with that order.", "The remaining notes are on the crystal's structure and ground state.", "r²SCAN puts the magnetic metals Cr, Fe and Co too low in energy beside many of their compounds, so one that has been made can seem unstable, most of all where that element is among its competing phases.", "r²SCAN can give a metal moments that are too large, or that the real one lacks, and can choose the wrong order."], "caution": "The crystal's structure or ground state is in some doubt; see the notes after the results.", "structure": {"cell": {"a": 3.467, "c": 10.224}, "sites": [["Gd", "2a", 0, 0, 0], ["Fe", "4d", 0, 0.5, 0.25], ["B", "4e", 0, 0, 0.3593]], "relaxed_in": "r²SCAN", "starting_structure": "a calculated one from the Open Quantum Materials Database"}, "values": {"plasma_frequency_eV": 3.35, "rms_fermi_velocity_1e5_m_per_s": 4.06, "resistivity_times_mean_free_path_1e-16_ohm_m2": 20.5, "lowest_plasma_frequency_eV": 3.23, "highest_plasma_frequency_eV": 3.59, "resistivity_times_mean_free_path_along_best_axis_1e-16_ohm_m2": 19.7, "resistivity_times_mean_free_path_along_worst_axis_1e-16_ohm_m2": 22.3, "spin_polarisation_of_current_percent": -48}, "ground_state": {"method": "r²SCAN", "program": "dft", "energy_above_hull_meV_per_atom": 48, "magnetic_order": "ferrimagnetic"}, "notes_on_the_results": {"notes": ["The plasma frequency is 3.23 eV in the ab plane and 3.59 along c, with a root mean square of 3.35.", "The resistivity times λ is 19.7 × 10⁻¹⁶ Ω m² in the ab plane and 22.3 along c, with a harmonic mean of 20.5.", "The mean plasma frequency is 1.71 eV for the majority spin and 2.88 eV for the minority spin, which add in squares. In these sums the two spins have 0.20 and 0.12 states per eV and atom, with root-mean-square velocities of 2.61 and 5.74 × 10⁵ m/s. With one relaxation time, the current's spin polarisation is 48%, in favour of the minority spin.", "The remaining notes are on the crystal's structure and ground state.", "One compound that might be among its lowest competing phases, Gd₂Fe₇B₇ (from the Materials Project, space group Pccn, with 128 atoms in its primitive cell), went uncalculated, so the energy above the hull may be too low.", "Learned potentials relaxed some other structures of this formula and put them higher, and DFT didn't calculate them, so one may still be lower."]}, "run_times": {"this_property": ["r²SCAN single point with band energies (5 atoms, 1,600 k-points, bands at 117 k-points, spin-polarised): 25 s on 4 vCPUs (AMD EPYC).", "r²SCAN single point with band energies, 2 runs (5 atoms, 1,600 k-points, spin-polarised): 13 s (bands at 338 k-points) and 13 s (bands at 320 k-points) on 16 vCPUs (AMD EPYC).", "BoltzTraP2, band interpolation and Boltzmann transport, 2 runs (5 atoms, 9 bands): 7 s (117 irreducible k-points) and 8 s (338 irreducible k-points) on 4 vCPUs (AMD EPYC).", "Together these used 9.6 vCPU-minutes."]}}